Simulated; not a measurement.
{"formula": "CsRbKSb", "space_group": "P-3m1", "property": "Bader charges", "method": {"name": "r²SCAN+rVV10, with Bader's analysis of the density", "program": "our DFT code", "known_error": "In our tests on over 100 crystals, our DFT code's and VASP's mean charges of an element differed by 0.01 e in the median, and by about 0.3 e at most, in perchlorates, where our DFT code's match a calculation with all the electrons."}, "notes": ["A Bader charge is not an oxidation state: in a salt it's usually smaller, and in an alloy it also counts how the atoms share the space.", "Our own script averages the atoms' charges, and gives any maximum of the density on a bond between two like atoms of a non-metal or metalloid to those atoms.", "The values leave out spin–orbit coupling.", "The remaining notes are on the crystal's structure and ground state.", "Without spin–orbit coupling, a narrow gap in r²SCAN+rVV10 of a compound of Sb, Te, Hg or Tl can be too wide as well as too narrow."], "caution": "The crystal's structure or ground state is in some doubt; see the notes after the results.", "values": {"mean_charges_e": {"Cs": 0.63, "Rb": 0.67, "K": 0.7, "Sb": -2.0}, "mean_basin_volumes_Å3": {"Cs": 45.1, "Rb": 35.4, "K": 27.6, "Sb": 76.8}}, "structure": {"cell": {"a": 6.154, "c": 11.565}, "sites": [["Cs", "2d", "1/3", "2/3", 0.0863], ["Rb", "2d", "1/3", "2/3", 0.4174], ["K", "2c", 0, 0, 0.2638], ["Sb", "2d", "1/3", "2/3", 0.7416]], "relaxed_in": "r²SCAN+rVV10", "starting_structure": "a calculated one from the Open Quantum Materials Database"}, "ground_state": {"method": "r²SCAN+rVV10", "program": "our DFT code", "energy_above_hull_meV_per_atom": 23, "magnetic_order": "none"}, "notes_on_the_results": {"notes": ["The basins leave out 3% of the cell, where the density is under 0.001 electrons per bohr³.", "The remaining notes are on the crystal's structure and ground state.", "Another structure of this formula, one from Alexandria in space group F-43m, lies 21 meV per atom below the crystal."]}, "run_times": {"this_property": ["Our DFT code, r²SCAN+rVV10 single point with Bader charges (8 atoms, 144 k-points): 28 s on 4 vCPUs (Intel Xeon)."]}}